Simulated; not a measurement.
{"formula": "Ba3CrHf2O9", "space_group": "C2/m", "property": "lattice thermal conductivity", "of": {"temperature_K": 300}, "method": {"name": "the phonons' Boltzmann equation with three-phonon, four-phonon and isotope scattering but none by spins, and wave-like tunnelling between branches, on forces from r²SCAN+U", "program": "The DFT code, phono3py 4.13 and FourPhonon 1.3, with our own scripts for the force constants", "known_error": "Our test against measurement left out runs that failed such a check."}, "notes": ["The crystal is taken as perfectly ordered, and any mixing of its elements on one kind of site, as in a solid solution, would usually lower the conductivity, and greatly if their masses differ widely.", "The forces are those of the antiferromagnetic state that was calculated, at 0 K. Heat that the spins carry is left out, and so is their scattering of phonons. That scattering would lower the lattice's part, above all where the spins are disordered. In our test at 300 K, MnF₂, MnO and MnTe, and NiO and Fe₂O₃ with a U, came out at 0.7 to 1.4 times their measured conductivities, but Cr₂O₃ at 3.4 times.", "An element's sites are numbered in the order in which the structure lists them.", "Wavevectors q are in the reciprocal axes of the conventional cell.", "The values leave out spin–orbit coupling.", "The remaining notes are on the crystal's structure and ground state.", "r²SCAN+U can choose the wrong magnetic order, or give one to a crystal that really has none.", "With a U, an order of the d orbitals can distort a crystal far more than it really does."], "caution": "Some of these results are doubtful; see the notes after them.", "structure": {"cell": {"a": 10.05, "b": 5.754, "c": 7.084, "beta": 90.65}, "sites": [["Ba", "2a", 0, 0, 0], ["Ba", "4i", 0.3328, 0, 0.6629], ["Cr", "2c", 0, 0, 0.5], ["Hf", "4i", 0.3329, 0, 0.1738], ["O", "2b", 0, 0.5, 0], ["O", "4e", 0.25, 0.25, 0], ["O", "4i", 0.1649, 0, 0.3397], ["O", "8j", 0.0779, 0.2379, 0.6578]], "relaxed_in": "r²SCAN+U (U = 1 eV on Cr)", "starting_structure": "a calculated one from the Alexandria database"}, "values": {"conductivity_W_per_m_K": null}, "ground_state": {"method": "r²SCAN+U", "program": "dft", "energy_above_hull_meV_per_atom": 40, "magnetic_order": "antiferromagnetic"}, "notes_on_the_results": {"notes": ["Those differ slightly, which adds to the error of any difference between the runs, and can by itself fail a check.", "The conductivity isn't settled, since the fitted force constants miss the harmonic forces by 5.4%, where the limit is 5%. That is a failure of the fit, which in a magnet or a metal can come of the electrons changing their state as the atoms move.", "The fitted force constants miss the cubic forces by 33.0%, where the limit is 25%. That is a failure of the fit, which in a magnet or a metal can come of the electrons changing their state as the atoms move. The solution itself came to 5.06 W/(m K), as a mean over directions. That and the figures below may be far off, and count as no values. The force constants were fitted to the forces in 48 randomly displaced supercells, with Born charges found by perturbation theory with PBEsol+U, on the crystal as relaxed in that, with a U of 2.8 eV on Cr.", "By direction, the solution came to 4.87 W/(m K) along a, 5.16 along b and 5.14 along c, and its principal values are 4.63, 5.16 and 5.40. The lowest lies 34° from a.", "The heat capacity is 2.51 MJ/(m³ K). In displacements as large as classical thermal motion's, the cubic forces are 15% of the harmonic ones. The strongest bonds set that figure, which says little of a loosely held atom. Over all the modes, most of which carry little heat, the phonons' widths are on average 2.3% of their frequencies. Four-phonon collisions make 5% of the scattering of those that carry the heat.", "Half of the heat is carried by phonons below 74 cm⁻¹, and nine tenths below 247, in a spectrum that reaches 806. Half is carried by free paths of over 15 nm, in modes that hold 1.4% of the heat capacity. Half is carried by phonons that are faster than 2.6 km/s, and half by those that live longer than 6.5 ps. These medians follow whichever modes still carry the heat, so more scattering can raise them.", "By frequency, in steps of 50 cm⁻¹ from zero, the shares of the heat are 27, 35, 13, 9, 6, 4 and 3%, with 4% above 350. By branch, counted from the lowest at each wavevector, the first 6 carry 15, 20, 24, 2, 1 and 1%, and the other 39 together 36%.", "These are the 8 modes with the largest shares of the heat on this mesh of 490 wavevectors, each with its number of equivalent wavevectors, its frequency, speed and lifetime, and their joint share: branch 3 at q = (0, 0, 1/7), ×2, 43 cm⁻¹, 6.2 km/s, 39 ps, 4.5%; branch 3 at q = (1/5, 0, 0), ×2, 40 cm⁻¹, 5.9 km/s, 39 ps, 4.0%; branch 3 at q = (0, 1/7, 0), ×2, 52 cm⁻¹, 5.9 km/s, 19 ps, 2.6%; branch 3 at q = (1/5, 1/7, 0), ×4, 65 cm⁻¹, 5.6 km/s, 12 ps, 2.3%; branch 3 at q = (1/5, 1/7, −1/7), ×4, 74 cm⁻¹, 5.2 km/s, 14 ps, 2.0%; branch 3 at q = (0, 1/7, 1/7), ×4, 64 cm⁻¹, 5.4 km/s, 9.3 ps, 1.6%; branch 3 at q = (1/5, 0, 1/7), ×2, 59 cm⁻¹, 5.7 km/s, 17 ps, 1.5%; branch 2 at q = (0, 1/7, 1/7), ×4, 38 cm⁻¹, 3.1 km/s, 22 ps, 1.3%. The modes nearest Γ also stand for the longer waves that the mesh misses, so their shares, and those of the lowest frequencies, depend on the mesh.", "It would be 4% higher without four-phonon scattering, the same with one isotope of each element, and the same by relaxation times, which treat every collision as resisting the flow. Tunnelling between modes gives 10% of it, or 0.52 W/(m K), which is left out of the shares of the heat above. Our own correction for the longest sound waves, which phono3py's mesh samples poorly, gives 12% of the conductivity. In grains of 100 nm, whose walls scatter every phonon, it is 3.87 W/(m K), or 76% as much. That includes 0.52 W/(m K) of tunnelling, which was calculated again with the walls' scattering added to the modes' widths. Of the heat in those grains, tunnelling aside, half is carried below 99 cm⁻¹ and nine tenths below 282, and the lowest three branches carry 47%. With tunnelling, the conductivity within such a grain is 3.68 W/(m K) along a, 4.12 along b and 3.80 along c. Tunnelling isn't calculated again for the mean values without four-phonon scattering and with one isotope of each element, but is held at 0.52 W/(m K).", "By the fitted force constants, the lowest optical mode at Γ is 97 cm⁻¹, moving the atoms mostly along c, with 91% of its kinetic energy on Ba (79% on Ba1 and 12% on Ba2); and the lowest mode of the waves that double the cell, at q = (0, 0, 1/2), is 64 cm⁻¹, moving the atoms mostly along a, with 54% of its kinetic energy on Ba (30% on Ba1 and 24% on Ba2) and 38% on Hf. A mode can be low because its atoms are heavy, so these shares needn't show which atom is held most loosely.", "A separate calculation of its harmonic spectrum, by frozen waves, found no imaginary mode at its own wavevectors.", "The remaining notes are on the crystal's structure and ground state.", "The crystal's relaxation began in space group P-3m1 with 15 atoms in the primitive cell, and didn't keep that symmetry.", "In our tests on oxides of tetravalent or pentavalent Cr, so narrow a gap in r²SCAN with a U was typically a quarter of HSE06's. So it may be several times too narrow, though the only one that we could set against measurement was too wide."]}, "run_times": {"this_property": ["Drawing of randomly displaced supercells: 3 s on 4 vCPUs (AMD EPYC).", "r²SCAN+U single point, 48 runs (spin-polarised): from 78 s (120 atoms, 4 k-points) to 14 min (150 atoms, 4 k-points) on 16 vCPUs, summing to 4.4 h.", "r²SCAN+U single point (150 atoms, 4 k-points, spin-polarised): 5.4 min on 32 vCPUs (Intel Xeon).", "r²SCAN+U single point, with its SCF unconverged, 3 runs (150 atoms, spin-polarised): from 29 min (4 k-points) to 89 min (6 k-points) on 16 vCPUs (AMD EPYC), summing to 2.6 h.", "r²SCAN+U single point, 3 runs (150 atoms, spin-polarised): from 59 min to 3.8 h (both of those: 4 k-points) on 32 vCPUs, summing to 7.9 h.", "PBEsol+U single point, 5 runs (30 atoms, 24 k-points, spin-polarised): 40 to 60 s each on 4 vCPUs (AMD EPYC), summing to 3.9 min.", "PBEsol+U single point, 2 runs (30 atoms, spin-polarised): 34 s (128 k-points) and 38 s (108 k-points) on 16 vCPUs (AMD EPYC).", "PBEsol+U search for the lowest filling of the orbitals (30 atoms, 9 k-points, spin-polarised, light settings): 2.1 min on 4 vCPUs (AMD EPYC).", "PBEsol+U relaxation (30 atoms, 45 k-points, spin-polarised, 7 steps): 52 s on 16 vCPUs (AMD EPYC).", "PBEsol+U single point with band energies, 3 runs (30 atoms, 108 k-points, spin-polarised): from 33 s (bands at 10 k-points) to 61 s (bands at 102 k-points) on 16 vCPUs (AMD EPYC), summing to 2.2 min.", "PBEsol+U DFPT permittivity and Born charges with their ground state (30 atoms, 108 k-points, further k-points of its own for the field's response, spin-polarised): 7.7 min on 16 vCPUs (AMD EPYC).", "phono3py and FourPhonon, phonon Boltzmann transport with three-phonon scattering and randomly sampled four-phonon processes, after a fit of force constants to given forces (15 atoms, 490 three-phonon q-points): 5.8 min on 16 vCPUs (AMD EPYC).", "Together these used 374 vCPU-hours."]}}